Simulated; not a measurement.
{"formula": "C13H8Cl4N2", "space_group": "P-1", "property": "electric field gradients and quadrupole couplings", "method": {"name": "r²SCAN+rVV10", "program": "dft", "known_error": "In our tests on 74 crystals, 83 quadrupole couplings of various elements lay typically 10% from the measured ones, and within 25% four times in five, though small ones can be far off."}, "notes": ["The gradients are for atoms at rest. Vzz is the tensor's principal value of largest size. A coupling is the size of eQVzz/h, for the isotope's tabulated quadrupole moment Q (Stone, IAEA, INDC(NDS)-0833, 2021). A site's number counts its element's sites in the structure's order.", "Our tests had no ²H, and no ¹⁴N in a molecule. Where water or a CH₃, NH₃ or NH₄ group turns, a measured coupling is an average, and can be far smaller.", "The remaining notes are on the crystal's structure and ground state.", "In a crystal of molecules, the gap in r²SCAN+rVV10 was typically 35 to 45% narrower than by G₀W₀ in our tests."], "caution": "Some of these results are doubtful; see the notes after them.", "structure": {"cell": {"a": 7.87, "b": 9.132, "c": 10.421, "alpha": 77.06, "beta": 72.23, "gamma": 74.44}, "sites": [["C", "2i", 0.0309, 0.19, 0.1138], ["C", "2i", 0.0416, 0.2226, 0.9756], ["C", "2i", 0.1415, 0.0558, 0.1639], ["C", "2i", 0.1604, 0.1278, 0.8838], ["C", "2i", 0.2491, 0.9149, 0.3593], ["C", "2i", 0.2626, 0.9579, 0.0743], ["C", "2i", 0.2701, -0.0033, 0.9367], ["C", "2i", 0.3256, 0.6314, 0.6299], ["C", "2i", 0.3252, 0.3144, 0.4543], ["C", "2i", 0.3592, 0.4412, 0.3561], ["C", "2i", 0.3623, 0.7607, 0.5339], ["C", "2i", 0.4606, 0.2119, 0.5084], ["C", "2i", 0.4634, 0.5357, 0.6847], ["H", "2i", 0.0054, 0.0682, 0.3705], ["H", "2i", 0.0648, 0.7339, 0.8182], ["H", "2i", 0.1648, 0.155, 0.7766], ["H", "2i", 0.191, 0.606, 0.6593], ["H", "2i", 0.2528, 0.5175, 0.3128], ["H", "2i", 0.3435, 0.8494, 0.1099], ["H", "2i", 0.3797, 0.8764, 0.2882], ["H", "2i", 0.4311, 0.1096, 0.5793], ["N", "2i", 0.1238, 0.0194, 0.3042], ["N", "2i", 0.2171, 0.8608, 0.4879], ["Cl", "2i", 0.0993, 0.6128, 0.0853], ["Cl", "2i", 0.1059, 0.2799, 0.5065], ["Cl", "2i", 0.4095, 0.384, 0.8117], ["Cl", "2i", 0.4174, 0.8715, 0.8274]], "relaxed_in": "r²SCAN+rVV10", "starting_structure": "a measured one from the Crystallography Open Database"}, "values": {"sites": {"C1": {"Vzz_1e21_V_per_m2": 1.62, "asymmetry": 0.22}, "C2": {"Vzz_1e21_V_per_m2": -3.48, "asymmetry": 0.59}, "C3": {"Vzz_1e21_V_per_m2": -2.82, "asymmetry": 0.23}, "C4": {"Vzz_1e21_V_per_m2": 1.58, "asymmetry": 0.27}, "C5": {"Vzz_1e21_V_per_m2": 2.95, "asymmetry": 0.66}, "C6": {"Vzz_1e21_V_per_m2": 1.53, "asymmetry": 0.31}, "C7": {"Vzz_1e21_V_per_m2": -3.51, "asymmetry": 0.61}, "C8": {"Vzz_1e21_V_per_m2": 1.75, "asymmetry": 0.11}, "C9": {"Vzz_1e21_V_per_m2": -3.51, "asymmetry": 0.57}, "C10": {"Vzz_1e21_V_per_m2": 1.62, "asymmetry": 0.3}, "C11": {"Vzz_1e21_V_per_m2": -2.48, "asymmetry": 0.92}, "C12": {"Vzz_1e21_V_per_m2": 1.62, "asymmetry": 0.14}, "C13": {"Vzz_1e21_V_per_m2": -3.55, "asymmetry": 0.6}, "H1": {"Vzz_1e21_V_per_m2": 2.69, "asymmetry": 0.22, "isotope": "2H", "quadrupole_coupling_size_MHz": 0.186, "highest_NQR_line_MHz": 0.15}, "H2": {"Vzz_1e21_V_per_m2": 2.92, "asymmetry": 0.09, "isotope": "2H", "quadrupole_coupling_size_MHz": 0.202, "highest_NQR_line_MHz": 0.156}, "H3": {"Vzz_1e21_V_per_m2": 2.89, "asymmetry": 0.08, "isotope": "2H", "quadrupole_coupling_size_MHz": 0.2, "highest_NQR_line_MHz": 0.154}, "H4": {"Vzz_1e21_V_per_m2": 2.88, "asymmetry": 0.06, "isotope": "2H", "quadrupole_coupling_size_MHz": 0.199, "highest_NQR_line_MHz": 0.152}, "H5": {"Vzz_1e21_V_per_m2": 2.89, "asymmetry": 0.08, "isotope": "2H", "quadrupole_coupling_size_MHz": 0.2, "highest_NQR_line_MHz": 0.154}, "H6": {"Vzz_1e21_V_per_m2": 2.88, "asymmetry": 0.1, "isotope": "2H", "quadrupole_coupling_size_MHz": 0.199, "highest_NQR_line_MHz": 0.154}, "H7": {"Vzz_1e21_V_per_m2": 2.64, "asymmetry": 0.09, "isotope": "2H", "quadrupole_coupling_size_MHz": 0.182, "highest_NQR_line_MHz": 0.141}, "H8": {"Vzz_1e21_V_per_m2": 2.85, "asymmetry": 0.09, "isotope": "2H", "quadrupole_coupling_size_MHz": 0.197, "highest_NQR_line_MHz": 0.152}, "N1": {"Vzz_1e21_V_per_m2": -6.87, "asymmetry": 0.41, "isotope": "14N", "quadrupole_coupling_size_MHz": 3.39, "highest_NQR_line_MHz": 2.9}, "N2": {"Vzz_1e21_V_per_m2": -6.09, "asymmetry": 0.67, "isotope": "14N", "quadrupole_coupling_size_MHz": 3.01, "highest_NQR_line_MHz": 2.76}, "Cl1": {"Vzz_1e21_V_per_m2": 35.5, "asymmetry": 0.14, "Vzz_axis": "towards a neighbouring C", "isotope": "35Cl", "quadrupole_coupling_size_MHz": 70.1, "highest_NQR_line_MHz": 35.2}, "Cl2": {"Vzz_1e21_V_per_m2": 35.1, "asymmetry": 0.11, "Vzz_axis": "towards a neighbouring C", "isotope": "35Cl", "quadrupole_coupling_size_MHz": 69.4, "highest_NQR_line_MHz": 34.8}, "Cl3": {"Vzz_1e21_V_per_m2": 35.1, "asymmetry": 0.11, "Vzz_axis": "towards a neighbouring C", "isotope": "35Cl", "quadrupole_coupling_size_MHz": 69.4, "highest_NQR_line_MHz": 34.7}, "Cl4": {"Vzz_1e21_V_per_m2": 35.3, "asymmetry": 0.12, "Vzz_axis": "towards a neighbouring C", "isotope": "35Cl", "quadrupole_coupling_size_MHz": 69.7, "highest_NQR_line_MHz": 34.9}}}, "ground_state": {"method": "r²SCAN+rVV10", "program": "dft", "energy_above_hull_meV_per_atom": 287, "magnetic_order": "none"}, "notes_on_the_results": {"notes": ["By Löwdin's projections, Cl1's p orbital along the axis of Vzz holds 1.27 electrons, and the two across it 1.94 each on average; Cl2's p orbital along the axis of Vzz holds 1.27 electrons, and the two across it 1.94 each on average; Cl4's p orbital along the axis of Vzz holds 1.27 electrons, and the two across it 1.94 each on average. These counts move charge from anions to cations, so they compare only between sites with like neighbours, and to about 0.03 electron. In our tests such counts followed large changes of a gradient, but not always those of about 10%.", "Where the asymmetry is near 1, Vzz's sign and axis say little."]}, "run_times": {"this_property": ["r²SCAN+rVV10 single point with electric field gradients (54 atoms, 60 k-points): 17 s on 16 vCPUs (AMD EPYC).", "r²SCAN+rVV10 single point (54 atoms, 60 k-points): 37 s on 16 vCPUs (AMD EPYC).", "Together these used 14 vCPU-minutes."]}}